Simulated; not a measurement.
{"title": "HF replacing Br on (*N)₂(*NH)SiBr, with H₂O as the proton's relay, on β-Si₃N₄(0001) with 6.0 NH₂ and 6.0 NH per nm²", "sort": "exchange of an end group", "process": "chemical etching, by neutral molecules or atoms in a vacuum, with no ions, light or solvent", "equation": "(*N)₂(*NH)SiBr + HF(g) + H₂O(g) → (*N)₂(*NH)SiF + HBr(g) + H₂O(g)", "notation": "A star marks an atom that is bound to the rest of the solid, a dot a dangling bond, and (g) one molecule or atom in the gas.", "surface": "β-Si₃N₄(0001) with 6.0 NH₂ and 6.0 NH per nm². On the reacting Si atom, Br took the place of NH₂.", "molecules": ["HF, hydrogen fluoride", "H₂O, water"], "series": [{"series": "A molecule breaks one of a surface atom's bonds (the etchant: HF; the surface: β-Si₃N₄(0001) with 6.0 NH₂ and 6.0 NH per nm²; the site: 1; the bond: to Br; the atom's end groups: Br; the atom's bonds to the solid: 3)", "what_changes": "the proton's relay", "here": "H₂O"}, {"series": "A molecule breaks one of a surface atom's bonds (the etchant: HF; the proton's relay: H₂O; the surface: β-Si₃N₄(0001) with 6.0 NH₂ and 6.0 NH per nm²; the site: 1; the atom's bonds to the solid: 3; the kind of bond: an end group's)", "what_changes": "the atom's end groups", "here": "Br, bond to Br"}, {"series": "A molecule breaks one of a surface atom's bonds (the etchant: HF; the proton's relay: H₂O; the atom's end groups: Br; the atom's bonds to the solid: 3; the kind of bond: an end group's)", "what_changes": "the surface and its site", "here": "β-Si₃N₄(0001) with 6.0 NH₂ and 6.0 NH per nm²; site 1; (*N)₂(*NH)SiBr; bond to Br"}], "method": {"slab": "The slab was cut from the bulk crystal, with five atomic planes. Its lowest layers are held at the bulk's places, and their cut bonds are capped with H. Its top was annealed with the learned potential PET-MAD-S 1.6, and r²SCAN+rVV10 then chose among several forms. For this record DFT relaxed all but the 60 held atoms of the slab's 157 (Si₄₅N₆₈H₄₃Br), in a periodic cell of 13.16 by 13.16 Å at 120° (1.50 nm²) that is 25 Å high. The cell's sides and the held atoms' places were set beforehand, with our DFT code, another plane-wave PAW code.", "dft": "Plane-wave PAW DFT in VASP 6.6.1, with a cutoff of 500 eV, the Γ point alone, Gaussian smearing of 0.01 eV and a dipole correction. Each gas is one molecule in a box, at the same cutoff. The PAW datasets are VASP's Br_GW, F_GW_new, H_GW, N_GW_new, O_GW_new and Si, whose projectors are applied in real space on slabs. Structures were converged on r²SCAN+rVV10's own forces, to 0.03 eV/Å unless a doubt says otherwise, by our optimiser, in which a learned potential only chooses the next point. A few later relaxations took BFGS steps instead. Each energy is then a single point from a fresh start, with its total moment held at a whole number. Where a closed shell on a slab had orbitals that polarise easily, or a narrow gap, a start with opposed moments was tried too, and a triplet if that won, if the gap was narrow or, in r²SCAN+rVV10, if one atom had filled and empty levels close together. A molecule with a small gap was tried at other total moments. Other methods began from r²SCAN+rVV10's moments, and on a slab kept an open shell's total. The lowest state is given, and that search can miss a lower one. The values in HSE06-D3(BJ), rev-vdW-DF2 and RPBE are such single points on r²SCAN+rVV10's structures, and not those methods' own minima or saddles. RPBE has no dispersion term, so can put a state that dispersion binds, as it does a large adsorbed molecule, far too high. Short launches in RPBE start each run, seed its spins, and print the charges of r²SCAN+rVV10's orbitals, which they then hold still. Their energies and forces, of which VASP can warn, aren't used. HSE06's exact exchange is on VASP's coarser grid (PRECFOCK = Fast), which by an estimate puts about 1% of such cases off by 0.02 to 0.05 eV, or over 10% of a small value.", "search": "Paths were searched with the potential PET-MAD (PET-MAD-S 1.6, learned from r²SCAN without spin), with D3(BJ) added. From 1 choice of reacting atoms it relaxed 179 poses with the bonds half made, tried to climb from 27 of them to saddles, and drove the bonds from 16 other starts, and found 11 paths, repeats included. 2 of the lowest paths were then tried in DFT. Each saddle has a negative curvature in DFT, and was followed down on both sides. A lower path, or another reaction altogether, may exist. Any barrier between the gas and the path's start wasn't searched for in DFT. Beside those counts, a second search from 40 new starts, with another learned potential, offered DFT one further path. The lowest product was also sought by a second search, from new starts. Adsorbed forms were then sought again, by 350 relaxations on PET-MAD, this time also keeping those in which a proton passes to a base. Some began on the nearby NH₂ groups, which was only tried for hydrogen halides. DFT relaxed 4 of the new forms, which gave the adsorbed complex. ", "zero_point_terms": "They are harmonic, from the vibrations of 14 atoms at and around the reacting bonds, with all the others held. DFT's are from central differences of 0.03 Å, which soften the turning of an X–H, so that a free H₂'s or HF's reads up to about 200i cm⁻¹. "}, "known_errors": ["Where 17 saddles from the same search were set against experiments, mostly for small molecules on silicon and metals, r²SCAN+rVV10's energy from the gas was off by 0.38 eV on average (70% of their mean size), and too low in 16. Against seven measured activation energies of eliminations from silanes, halodisilanes and germanes in the gas, r²SCAN+rVV10 with zero-point terms was off by 0.18 eV on average (8%), and missed our mark on the changes between like reactions (0.28 eV off, or about 100% of their mean size). On those molecules ωB97M-V (7%) and CCSD(T) (5%) met our marks. The highest step of one atom's removal didn't predict the measured activation energies of eight whole etches of Si and SiO₂, and missed our mark. Three of those, all by halogens or their atoms, had a stage for which no path to a stable product was found, and the other five were off by 0.8 eV on average (about 80%). These checks, and any counts of repeated searches, are from calculations in our DFT code, another code. The quickest 26 of 28 steps that were searched afresh in both codes had the same sort of outcome, though in one a search found only a part of the path. Their r²SCAN+rVV10 barriers and other energies differed by a mean 0.018 eV (under 2%), and by at most 0.05 eV but for two reaction energies (0.13 and 0.28 eV), whose searches probably found different products. The other 2 weren't compared.", "In a random 44 steps with a whole barrier, a harder search from another seed moved that by a mean 0.04 eV (3%), and lowered no highest saddle by over 0.05 eV, but in two it found only a barrier 0.3 or 0.5 eV (5 or 48%) higher. Of eight with a partial or stray path, it lowered one by 1.05 eV (75% of those barriers' mean). Of 11 with no barrier, it gave a saddle in one. ", "Energies are electronic ones, extrapolated to no smearing, with no zero-point, thermal or entropy terms and no spin–orbit coupling. They hold for this slab and coverage, and the slab's size wasn't varied for this case.", "A lower adsorbed form may still lie nearby. "], "doubts": ["The crystal's own narrow channels run straight through the slab, to its held back."], "reacting_bonds": {"mechanism_searched": "The reacting Si atom gains F, and the Br atom from which it parts gains H. The proton goes by way of H₂O, which takes it and gives up one of its own.", "site_and_mechanism": "by a relay", "bonds_to_form": ["Si85–F158", "O160–H159", "Br157–H161"], "bonds_to_break": ["F158–H159", "O160–H161", "Si85–Br157"]}, "outcome": "One saddle was found on the path. The step's largest rise is from intermediate 1 to the products apart. On the way other bonds change, and later change back (in intermediate 1, N139–H162 formed, and O160–H162 parted). A proton is held on the way by the surface's own N, so the surface helps this path as a base or a relay would. The relay gives its proton to a neighbouring NH₂, and the F displaces the Br as an ion. HBr forms only afterwards, uphill from that ion pair. ", "values": [{"quantity": "barrier", "definition": "The energy of the saddle less that of the adsorbed complex. The path itself starts 0.29 eV above the latter, and no barrier between those two was calculated.", "eV": {"r²SCAN+rVV10": 1.45, "HSE06-D3(BJ)": 1.52, "rev-vdW-DF2": 1.41, "RPBE": 1.65}, "agreement": "The slab's 3 methods with dispersion span 0.11 eV, or 8% of r²SCAN+rVV10's value.", "zero_point_term_to_add_eV": {"r²SCAN+rVV10": 0.06}}, {"quantity": "saddle's energy from the gas", "definition": "The energy of the saddle less that of the reactants apart. It's negative where the saddle lies below the gas's level.", "eV": {"r²SCAN+rVV10": -0.03, "HSE06-D3(BJ)": 0.18, "rev-vdW-DF2": 0.01, "RPBE": 0.9}, "agreement": "The slab's 3 methods with dispersion lie on both sides of zero, and span 0.21 eV.", "zero_point_term_to_add_eV": {"r²SCAN+rVV10": 0.23}}, {"quantity": "reverse barrier, with further reactions", "definition": "The energy of the saddle less that of intermediate 1. It isn't that of the equation as written, since other bonds have changed too (in intermediate 1, N139–H162 formed, and O160–H162 parted).", "eV": {"r²SCAN+rVV10": 2.19, "HSE06-D3(BJ)": 2.18, "rev-vdW-DF2": 1.95, "RPBE": 2.24}, "agreement": "The slab's 3 methods with dispersion span 0.24 eV, or 11% of r²SCAN+rVV10's value.", "zero_point_term_to_add_eV": {"r²SCAN+rVV10": -0.02}}, {"quantity": "largest rise, with further reactions", "definition": "Each method's own largest rise from one state to a later one, between the reactants and the products, among the states that it calculated. In r²SCAN+rVV10 it's from intermediate 1 to the products apart. It isn't that of the equation as written, since other bonds have changed too (in intermediate 1, N139–H162 formed, and O160–H162 parted).", "eV": {"r²SCAN+rVV10": 1.63, "HSE06-D3(BJ)": 1.63, "rev-vdW-DF2": 1.46, "RPBE": 1.65}, "agreement": "The slab's 3 methods with dispersion span 0.17 eV, or 10% of r²SCAN+rVV10's value.", "zero_point_term_to_add_eV": {"r²SCAN+rVV10": -0.28}}, {"quantity": "adsorption energy", "definition": "The energy of the adsorbed complex less that of the reactants apart. It's negative where the gas binds, and includes a proton's move to a base. Only places near the reacting sites were searched.", "eV": {"r²SCAN+rVV10": -1.48, "HSE06-D3(BJ)": -1.34, "rev-vdW-DF2": -1.41, "RPBE": -0.75}, "agreement": "The slab's 3 methods with dispersion agree on the sign, and span 0.14 eV, or 9% of r²SCAN+rVV10's value. RPBE, without dispersion, has the same sign as r²SCAN+rVV10.", "zero_point_term_to_add_eV": {"r²SCAN+rVV10": 0.17}}, {"quantity": "reaction energy", "definition": "The energy of the products apart less that of the reactants apart. It's negative where the step releases energy. The surface after was relaxed from this path's end, and may not be in its lowest form.", "eV": {"r²SCAN+rVV10": -0.6, "HSE06-D3(BJ)": -0.37, "rev-vdW-DF2": -0.49, "RPBE": -0.73}, "agreement": "The slab's 3 methods with dispersion agree on the sign, and span 0.23 eV, or 38% of r²SCAN+rVV10's value. RPBE, without dispersion, has the same sign as r²SCAN+rVV10.", "zero_point_term_to_add_eV": {"r²SCAN+rVV10": -0.03}}, {"quantity": "reaction energy before anything leaves", "definition": "The energy of the path's end less that of the reactants apart.", "eV": {"r²SCAN+rVV10": -1.42, "HSE06-D3(BJ)": -1.16, "rev-vdW-DF2": -1.24, "RPBE": -0.93}, "agreement": "The slab's 3 methods with dispersion agree on the sign, and span 0.26 eV, or 18% of r²SCAN+rVV10's value. RPBE, without dispersion, has the same sign as r²SCAN+rVV10.", "zero_point_term_to_add_eV": {"r²SCAN+rVV10": 0.11}}, {"quantity": "desorption energy of what leaves", "definition": "The energy of the products apart less that of the path's end. It includes the surface's relaxation afterwards, and no barrier to it was searched for.", "eV": {"r²SCAN+rVV10": 0.82, "HSE06-D3(BJ)": 0.8, "rev-vdW-DF2": 0.75, "RPBE": 0.2}, "agreement": "The slab's 3 methods with dispersion agree on the sign, and span 0.07 eV, or 9% of r²SCAN+rVV10's value. RPBE, without dispersion, has the same sign as r²SCAN+rVV10.", "zero_point_term_to_add_eV": {"r²SCAN+rVV10": -0.14}}], "rate_constants": {"about": "log₁₀ of rates in s⁻¹ over one saddle at one site, by harmonic transition-state theory. Each takes its method's energies, and r²SCAN+rVV10's quantum vibrations of the atoms that the zero-point terms cover, with those under 50 cm⁻¹ raised to that. The spread is that of the methods with dispersion. It isn't the whole error, since tunnelling, other paths, anharmonic motion and the other atoms' entropy are left out. None is given where a barrier is too low for the theory, or from a molecule that the method binds by under 3kT. They haven't been checked against measurements, and aren't rates of growth or etching.", "tables": [{"of": "From the adsorbed complex over the saddle. The molecule can desorb instead, so this doesn't rank gases by how readily they react. Another stretch of the step rises by more than this barrier, so the whole step can be slower. ", "rates": [{"celsius": 25, "log10_per_second": {"r²SCAN+rVV10": -13.6, "HSE06-D3(BJ)": -14.9, "rev-vdW-DF2": -13.1, "RPBE": -17.1}, "spread_in_decades": 1.8}, {"celsius": 250, "log10_per_second": {"r²SCAN+rVV10": -2.7, "HSE06-D3(BJ)": -3.4, "rev-vdW-DF2": -2.4, "RPBE": -4.7}, "spread_in_decades": 1.0}, {"celsius": 600, "log10_per_second": {"r²SCAN+rVV10": 3.1, "HSE06-D3(BJ)": 2.7, "rev-vdW-DF2": 3.3, "RPBE": 1.9}, "spread_in_decades": 0.6}]}]}, "notes": ["In the adsorbed complex a proton is already shared or has passed to a base, and no other bond has changed. That is the lowest state found before the highest saddle.", "Where two minima follow each other on the path, the saddle between them wasn't located. They can differ in conformation or in bonding.", "No saddle was located between intermediate 1 and the path's end. But a chain of 23 DFT points joins them, in steps of at most 0.45 Å for an atom and 0.15 Å for a bond, and in r²SCAN+rVV10 its top lies at -1.03 eV, against -0.03 eV for the saddle.", "A separate search over sites and conformers found no product of this equation alone that lies more than 0.05 eV below this path's."], "states": {"about": "All of these are r²SCAN+rVV10's, unless a key names another method. An atom's number is its place in the cell, and a bonded neighbour is any atom within about 1.3 times the sum of the covalent radii, which at a saddle can be a mere contact. Energies count from the surface before the step, with any arriving gas far away. An imaginary wavenumber is from DFT's curvature along a direction that the optimiser's model gave, so its size is roughly a lower limit. Stiff vibrations are the harmonic ones above 1300 cm⁻¹, of the atoms around the reacting bonds alone. A slab's gap and edges are those of the whole thin slab at its k-points, surface states and underside included, so they aren't the material's own. Where a molecule has no bound empty level, its LUMO is a state of its box. The dipole is the whole cell's, and is positive where its positive end is on top. Bader's charges are from VASP's smooth valence density, in basins that critic2 found, and in tests lay up to 0.23 e from those of our DFT code (about 6% of Si's, and 10% of H's). ", "in_order": [{"state": "the surface before the step", "is": "a minimum", "lengths_Å": {"Si85–Br157": 2.29}, "stiff_vibrations_per_cm": [1527, 3391, 3503, 3604], "bonded_neighbours_Å": {"Si85": "N99 1.69, N94 1.71, N79 1.72, Br157 2.29", "Br157": "Si85 2.29"}, "bader_charges_e": {"Si85": 3.0, "Br157": -0.74}, "gap_eV": {"r²SCAN+rVV10": 3.93, "HSE06-D3(BJ)": 4.42}, "band_edges_from_the_vacuum_eV": {"r²SCAN+rVV10": {"highest_filled": -4.57, "lowest_empty": -0.64}, "HSE06-D3(BJ)": {"highest_filled": -5.16, "lowest_empty": -0.74}}, "dipole_e_Å": 0.48}, {"state": "the first arriving gas", "is": "a molecule of HF", "lengths_Å": {"F158–H159": 0.92}, "stiff_vibrations_per_cm": [4055], "bonded_neighbours_Å": {"F158": "H159 0.92", "H159": "F158 0.92"}, "bader_charges_e": {"F158": -0.77, "H159": 0.77}, "homo_lumo_gap_eV": {"r²SCAN+rVV10": 9.72, "HSE06-D3(BJ)": 10.73}}, {"state": "the second arriving gas", "is": "a molecule of H₂O", "lengths_Å": {"O160–H161": 0.96}, "stiff_vibrations_per_cm": [1629, 3778, 3882], "bonded_neighbours_Å": {"O160": "H161 0.96, H162 0.96", "H161": "O160 0.96"}, "bader_charges_e": {"O160": -1.25, "H161": 0.62}, "homo_lumo_gap_eV": {"r²SCAN+rVV10": 7.19, "HSE06-D3(BJ)": 7.95}}, {"state": "the adsorbed complex", "is": "a minimum off the path, the lowest that was found before the step's heavy atoms react, which may lie at another site", "energy_eV": -1.48, "lengths_Å": {"O160–H159": 2.71, "F158–H159": 1.39, "O160–H161": 1.0, "H159–N150": 1.11, "F158–H131": 1.85}, "bonded_neighbours_Å": {"H131": "N98 1.02", "N150": "H153 1.02, H156 1.03, H159 1.11, Si93 1.81", "F158": "none", "H159": "N150 1.11", "O160": "H162 0.96, H161 1.00", "H161": "O160 1.00"}, "bader_charges_e": {"H131": 0.51, "N150": -1.6, "F158": -0.81, "H159": 0.6, "O160": -1.34, "H161": 0.69, "sum over the atoms from the gas": -0.24}, "gap_eV": {"r²SCAN+rVV10": 4.21, "HSE06-D3(BJ)": 4.72}, "dipole_e_Å": 0.19, "other_bonds_since_the_reactants": "N150–H159 formed"}, {"state": "the path's start", "is": "a minimum", "energy_eV": -1.18, "lengths_Å": {"Si85–F158": 4.96, "O160–H159": 1.47, "Br157–H161": 2.53, "F158–H159": 0.99, "O160–H161": 0.97, "Si85–Br157": 2.3}}, {"state": "the saddle", "is": "a saddle", "energy_eV": -0.03, "lengths_Å": {"Si85–F158": 2.13, "O160–H159": 1.0, "Br157–H161": 2.95, "F158–H159": 1.61, "O160–H161": 0.96, "Si85–Br157": 2.37}, "angles_deg": {"H159–F158–Si85": 107, "Br157–Si85–F158": 73, "F158–H159–O160": 175, "H161–O160–H159": 102, "O160–H161–Br157": 103, "Si85–Br157–H161": 99}, "bonded_neighbours_Å": {"Si85": "N99 1.69, N94 1.73, N79 1.83, F158 2.13, Br157 2.37", "Br157": "Si85 2.37", "F158": "Si85 2.13", "H159": "O160 1.00", "O160": "H161 0.96, H159 1.00", "H161": "O160 0.96"}, "bader_charges_e": {"Si85": 2.98, "Br157": -0.67, "F158": -0.85, "H159": 0.69, "O160": -1.31, "H161": 0.62}, "gap_eV": {"r²SCAN+rVV10": 3.87, "HSE06-D3(BJ)": 4.44}, "dipole_e_Å": 0.27, "other_bonds_since_the_reactants": "N139–H162 formed, and O160–H162 parted"}, {"state": "intermediate 1", "is": "a minimum", "energy_eV": -2.22, "lengths_Å": {"Si85–F158": 1.6, "O160–H159": 0.97, "Br157–H161": 2.25, "F158–H159": 2.1, "O160–H161": 0.99, "Si85–Br157": 4.71}, "bonded_neighbours_Å": {"Si85": "F158 1.60, N99 1.69, N79 1.71, N94 1.73", "Br157": "none", "F158": "Si85 1.60", "H159": "O160 0.97", "O160": "H159 0.97, H161 0.99", "H161": "O160 0.99"}, "bader_charges_e": {"Si85": 3.15, "Br157": -0.76, "F158": -0.87, "H159": 0.65, "O160": -1.33, "H161": 0.65}, "gap_eV": {"r²SCAN+rVV10": 4.28, "HSE06-D3(BJ)": 4.9}, "dipole_e_Å": -0.39, "other_bonds_since_the_reactants": "N139–H162 formed, and O160–H162 parted"}, {"state": "the path's end", "is": "a minimum", "energy_eV": -1.42, "lengths_Å": {"Si85–F158": 1.64, "O160–H159": 0.98, "Br157–H161": 1.48, "F158–H159": 1.77, "O160–H161": 1.65, "Si85–Br157": 5.28}, "stiff_vibrations_per_cm": [1536, 1628, 1947, 3373, 3494, 3548, 3594, 3803], "bonded_neighbours_Å": {"Si85": "F158 1.64, N99 1.69, N79 1.70, N94 1.71", "Br157": "H161 1.48", "F158": "Si85 1.64", "H159": "O160 0.98", "O160": "H162 0.96, H159 0.98", "H161": "Br157 1.48"}, "bader_charges_e": {"Si85": 3.14, "Br157": -0.35, "F158": -0.88, "H159": 0.7, "O160": -1.27, "H161": 0.29}, "gap_eV": {"r²SCAN+rVV10": 3.76, "HSE06-D3(BJ)": 4.25}, "dipole_e_Å": 0.4}, {"state": "the surface after the step", "is": "a minimum", "lengths_Å": {"Si85–F158": 1.62}, "stiff_vibrations_per_cm": [1525, 3371, 3508, 3609], "bonded_neighbours_Å": {"Si85": "F158 1.62, N99 1.70, N94 1.71, N79 1.71", "F158": "Si85 1.62"}, "bader_charges_e": {"Si85": 3.14, "F158": -0.87}, "gap_eV": {"r²SCAN+rVV10": 3.91, "HSE06-D3(BJ)": 4.37}, "band_edges_from_the_vacuum_eV": {"r²SCAN+rVV10": {"highest_filled": -4.51, "lowest_empty": -0.61}, "HSE06-D3(BJ)": {"highest_filled": -5.14, "lowest_empty": -0.77}}, "dipole_e_Å": 0.53}, {"state": "the first leaving gas", "is": "a molecule of HBr", "lengths_Å": {"Br157–H161": 1.42}, "stiff_vibrations_per_cm": [2651], "bonded_neighbours_Å": {"Br157": "H161 1.42", "H161": "Br157 1.42"}, "bader_charges_e": {"Br157": -0.13, "H161": 0.13}, "homo_lumo_gap_eV": {"r²SCAN+rVV10": 6.78, "HSE06-D3(BJ)": 7.31}}, {"state": "the second leaving gas", "is": "a molecule of H₂O", "lengths_Å": {"O160–H159": 0.96}, "stiff_vibrations_per_cm": [1631, 3779, 3881], "bonded_neighbours_Å": {"H159": "O160 0.96", "O160": "H159 0.96, H162 0.96"}, "bader_charges_e": {"H159": 0.61, "O160": -1.22}, "homo_lumo_gap_eV": {"r²SCAN+rVV10": 7.2, "HSE06-D3(BJ)": 7.95}}]}, "structures": {"about": "Positions in Å of the reacting groups and the atoms that hold them, with the vacuum along +z. The minima and saddles are r²SCAN+rVV10's. The slab is periodic in its plane, so two bonded atoms may be printed a cell apart.", "the path's start": "N79 1.96 1.38 11.57; Si85 1.51 2.26 12.98; N94 2.19 3.82 13.15; N99 -0.17 2.43 12.94; N139 4.46 4.74 14.49; Br157 1.98 1.25 14.99; F158 2.30 5.70 16.47; H159 2.77 4.86 16.71; O160 3.61 3.65 16.81; H161 3.05 2.89 16.59; H162 4.08 3.85 15.95", "the saddle": "N79 1.94 1.41 11.66; Si85 1.46 2.24 13.22; N94 2.17 3.81 13.15; N99 -0.21 2.35 12.94; N139 4.33 4.91 14.43; Br157 2.63 0.98 14.86; F158 0.73 2.85 15.13; H159 1.96 3.55 15.91; O160 2.75 3.91 16.40; H161 3.08 3.12 16.84; H162 3.83 4.46 15.26", "the path's end": "N79 1.97 1.39 11.53; Si85 1.53 2.26 12.93; N94 2.19 3.81 13.18; N99 -0.15 2.41 12.94; N139 4.34 4.91 14.45; Br157 4.27 0.01 16.85; F158 1.99 1.42 14.26; H159 2.38 2.45 15.65; O160 2.81 2.75 16.47; H161 3.64 1.34 16.72; H162 2.12 2.74 17.14"}, "run_times": ["search for the step's paths with the learned potential PET-MAD and D3(BJ) (162 atoms): 12,635 s on 16 vCPUs (AMD EPYC).", "starts for a second search with the learned potential PET-MAD and D3(BJ) (162 atoms): 600 s on 8 vCPUs (AMD EPYC).", "searches for saddles and their ends with a learned potential, and not DFT (162 atoms): 237 s on one shared H100.", "single points on a second search's paths with the learned potential PET-MAD and D3(BJ) (162 atoms): 174 s on 4 vCPUs (Intel Xeon).", "search for the lowest product with the learned potential PET-MAD and D3(BJ), 2 runs (159 to 162 atoms): 345 to 574 s each on 16 vCPUs (AMD EPYC).", "first guesses at the step's saddles with the learned potential PET-MAD and D3(BJ) (159 atoms): 632 s on 16 vCPUs (AMD EPYC).", "relaxations with a learned potential, and not DFT (157 atoms): 14 s on one shared H100.", "checks of the proposed structures with the learned potential PET-MAD and D3(BJ) (159 atoms): 47 s on 8 vCPUs (AMD EPYC).", "search for adsorbed complexes with the learned potential PET-MAD and D3(BJ), 6 runs (162 atoms): 837 to 1,348 s each on 16 vCPUs (AMD EPYC, Intel Xeon).", "single points of a molecule or a capped cluster in HSE06-D3(BJ), ωB97M-V, r²SCAN+rVV10, in a triple-zeta basis, in PySCF, 2 runs (2 to 3 atoms): 10 to 12 s each on 8 vCPUs (AMD EPYC)."]}